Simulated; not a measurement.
{"material": "amorphous Sb₂₄Ge₂₃In₁₅Te₃₈", "nominal_atomic_percent": {"Ge": 23.0, "In": 15.0, "Sb": 24.0, "Te": 38.0}, "how_its_cells_were_made": "A learned potential (a NEP) cooled 6 melts of about 100 atoms (starting temperature 1200 K) at 0.7 K/ps, under 0.3 GPa, and another, PET-MAD, annealed them. VASP, in r²SCAN+rVV10 without spin, then relaxed each glass's atoms and volume at 0 K. The melts were cooled under a load, which was chosen to bring six trial glasses near their measured densities. So fast a quench leaves more disorder than a real glass has, and the composition may really crystallise or unmix.", "cell": "Number 2 of 6. One cell's values scatter about the glass's.", "atoms_in_the_cell": {"Ge": 24, "In": 15, "Sb": 25, "Te": 39}, "structure": {"method": "A learned potential's quench, last relaxed in r²SCAN+rVV10 by our DFT code.", "cubic_cell_side_angstrom": 14.879, "positions_angstrom": {"Ge": [[14.43, 1.11, 4.58], [11.3, 5.06, 10.34], [8.75, 7.55, 10.44], [7.44, 14.76, 14.76], [13.49, 12.05, 5.83], [2.01, 7.04, 13.71], [10.98, 7.31, 9.49], [8.42, 5.67, 1.36], [1.17, 14.41, 12.35], [9.93, 9.68, 13.76], [9.14, 7.52, 12.83], [3.49, 13.31, 8.92], [3.59, 1.72, 6.77], [6.63, 8.47, 7.41], [7.29, 5.59, 10.22], [7.36, 6.48, 14.16], [5.44, 8.16, 2.68], [4.6, 0.32, 10.05], [14.41, 1.21, 7.17], [2.99, 8.31, 3.37], [6.73, 14.3, 7.01], [2.56, 12.63, 11.14], [10.47, 2.43, 14.1], [12.31, 9.66, 13.01]], "In": [[12.71, 5.95, 0.53], [14.87, 3.79, 1.04], [0.66, 5.29, 5.77], [13.51, 2.0, 11.7], [4.31, 12.15, 14.85], [4.32, 1.13, 13.7], [3.78, 4.45, 3.02], [7.25, 13.22, 4.32], [0.37, 10.53, 1.53], [4.03, 4.53, 9.9], [9.87, 11.56, 9.19], [10.83, 13.56, 12.96], [3.92, 0.39, 2.82], [12.76, 12.47, 9.61], [10.15, 1.34, 8.08]], "Sb": [[13.01, 8.72, 10.52], [9.12, 3.76, 9.49], [5.78, 1.79, 8.27], [8.54, 8.72, 5.51], [6.3, 14.59, 12.11], [6.18, 5.85, 7.77], [12.31, 10.04, 4.51], [14.64, 6.57, 11.68], [6.15, 4.6, 12.59], [8.79, 9.72, 1.33], [4.62, 3.51, 0.32], [6.3, 8.73, 0.18], [5.64, 12.0, 8.13], [3.21, 8.98, 9.9], [6.3, 10.23, 4.19], [4.55, 9.91, 6.47], [10.84, 7.09, 6.89], [2.33, 14.23, 6.67], [8.88, 5.05, 6.88], [13.89, 13.03, 1.45], [10.4, 14.39, 4.44], [11.19, 3.55, 4.56], [1.58, 6.66, 9.4], [12.24, 1.32, 3.1], [13.81, 4.31, 10.06]], "Te": [[13.75, 5.0, 3.59], [2.69, 1.66, 11.35], [7.38, 9.65, 9.69], [8.39, 14.14, 9.12], [9.42, 11.26, 6.26], [6.67, 5.86, 3.34], [5.04, 2.42, 4.74], [0.17, 9.4, 4.1], [10.96, 0.81, 11.16], [8.89, 11.62, 12.32], [10.9, 5.52, 12.95], [0.2, 13.4, 4.05], [14.46, 7.21, 7.51], [13.27, 12.13, 12.77], [2.1, 6.5, 1.62], [12.02, 14.03, 6.87], [14.81, 11.28, 7.89], [7.92, 2.43, 12.44], [1.52, 2.19, 3.05], [13.43, 1.72, 14.51], [2.57, 14.31, 0.37], [1.27, 10.36, 11.34], [13.95, 8.56, 14.72], [2.9, 9.87, 0.56], [3.99, 13.05, 4.6], [8.88, 1.69, 5.46], [9.59, 3.41, 1.7], [6.84, 12.46, 1.18], [14.64, 14.77, 10.01], [12.42, 3.14, 7.22], [11.57, 11.76, 2.38], [10.1, 14.82, 0.5], [1.54, 3.19, 7.62], [10.38, 7.33, 1.95], [6.45, 1.42, 1.88], [4.94, 11.89, 12.09], [4.27, 7.23, 11.85], [3.27, 6.27, 5.29], [1.95, 4.24, 13.82]]}}, "density": {"method": "The volume that VASP's r²SCAN+rVV10 gave after the learned potential's quench.", "known_error": "It was about 4% under the measured density in 32 chalcogenide glasses and films.", "g_per_cm3": 5.79}, "thermal_conductivity": {"method": "Calculated by the harmonic theory of Allen and Feldman, in r²SCAN+rVV10 without spin, by our plane-wave PAW DFT code. That relaxed the cell's atoms again at its volume, to 0.003 eV/Å, and found its force constants by perturbation theory, at 300 eV and Γ. They were interpolated to 4×4×4 wavevectors. The long-ranged forces of the Born charges are left out in this cell, where the filled and empty levels at that k-point, which may be a defect's, lie within 0.5 eV, and the levels there are smeared by 0.05 eV. A mode's diffusivity sums its couplings to the others by the heat flux, and we gave that sum's delta function a Gaussian's standard deviation of 0.3 meV, which is four spacings of the lower half of the modes. The modes have Bose–Einstein statistics, and the structure is frozen at every temperature. Anharmonicity, the long free paths of sound waves, any electrons' heat and a film's interfaces are left out.", "known_error": "It usually reads low, and it failed its check on changes. For about 35 chalcogenide glasses and films at room temperature, it gave a median of about 0.75 of the measured value, and 0.6 to 1.15 for eight in ten. Most bulk selenides read about 0.7, as did Ge₂Sb₂Te₅, the best-measured film, while one laboratory's films and two Te-rich glasses mostly read high. It followed the changes among bulk Ge–Ga–Se glasses, but among like tellurides it did worse than assuming none. Other temperatures are unchecked, and many such glasses soften or crystallise below 600 K.", "at_300_k_w_per_m_k": 0.148, "along_x_y_and_z_at_300_k_w_per_m_k": [0.138, 0.151, 0.156], "by_temperature_w_per_m_k": {"100 K": 0.139, "150 K": 0.145, "200 K": 0.147, "250 K": 0.148, "300 K": 0.148, "400 K": 0.149, "500 K": 0.149, "600 K": 0.149}}, "run_times": ["r²SCAN+rVV10 relaxation, perturbation theory and Allen–Feldman sums in our DFT code (103 atoms): 2,801 s on 16 vCPUs (AMD EPYC)."]}